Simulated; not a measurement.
{"formula": "Ba11In6O3", "space_group": "I4/mcm", "property": "surface energy and work function", "of": {"face": "(0 0 1)", "terminations": ["Ba4O3, with 2 Ba at 0.52 Å beneath it as cut", "2 Ba, with Ba3In6 at 2.28 Å beneath it as cut"]}, "method": {"name": "r²SCAN on a slab", "program": "dft", "known_error": "In our r²SCAN tests, work functions were 0.2 eV too low on average and up to 0.7 (37 faces of 16 crystals), and five elements' mean surface energies within 21% of measurement; compounds' are untested."}, "notes": ["The surface stress is rough: in our test on one face of a metal, it went from 0.8 to 1.9 N/m with the mesh and the thickness.", "The cut breaks 10.0 Ba–In (3.58 to 3.87 Å) and 4.2 Ba–O (2.77 to 2.83 Å) bonds per nm², for the two new faces together.", "The slab's two sides differ, so its energy and stress are their means, and any pair of numbers is in the order of the terminations.", "The slab is bare and stoichiometric. A learned potential (PET-OMat) chose its cut and starting positions, from which r²SCAN relaxed it, with its middle held. A reconstruction may have been missed, and no other thickness was tried."], "structure": {"cell": {"a": 15.485, "c": 11.207}, "sites": [["Ba", "4c", 0, 0, 0], ["Ba", "8h", 0.2305, 0.7305, 0], ["Ba", "16i", 0.1261, 0.1261, 0.25], ["Ba", "16l", 0.1257, 0.6257, 0.2967], ["In", "8h", 0.0655, 0.5655, 0], ["In", "16k", 0.0007, 0.7571, 0], ["O", "4a", 0, 0, 0.25], ["O", "8e", 0.25, 0.25, 0.25]], "relaxed_in": "r²SCAN", "starting_structure": "a calculated one from the Materials Project", "slab": {"atoms": 80, "thickness_A": 11.2, "surface_cell": {"a": 15.48, "b": 15.48, "gamma": 90.0}}}, "values": {"mean_surface_energy_J_per_m2": 0.5, "work_function_eV": [2.03, 1.82], "mean_tensile_surface_stress_averaged_over_directions_N_per_m": 0.5, "outer_atoms_move_out_from_slab_middle_A": [{"Ba": -0.07, "O": {"least": -0.36, "greatest": -0.25}}, {"Ba": -0.2}]}, "ground_state": {"method": "r²SCAN", "program": "dft", "energy_above_hull_meV_per_atom": 0, "magnetic_order": "none"}, "notes_on_the_results": {"notes": ["Another cut of this face gives 0.53 J/m², as the mean of its two sides."]}, "run_times": {"this_property": ["The learned potential PET-OMat, first guess at the structure, which DFT may not use (40 atoms): 9 s on 4 vCPUs (AMD EPYC).", "The learned potential PET-OMat, screening and relaxations of candidate slabs, 4 runs: from 1.7 min (at most 112 atoms, 1 face) to 4.5 min (at most 194 atoms, 8 faces) on 16 vCPUs, summing to 12 min.", "r²SCAN relaxation in a fixed cell, 6 runs (cell with vacuum): from 5.9 min (40 atoms, 16 k-points, 4 steps) to 2.1 h (80 atoms, 9 k-points, 15 steps) on 16 vCPUs (AMD EPYC), summing to 6.3 h.", "r²SCAN single point, 5 runs: from 69 s (40 atoms, 192 k-points) to 35 min (80 atoms, 16 k-points, cell with vacuum) on 16 vCPUs (AMD EPYC), summing to 45 min.", "r²SCAN single point, 5 runs (80 atoms): from 8.8 min (16 k-points, cell with vacuum) to 14 min (25 k-points, cell with vacuum) on 32 vCPUs (AMD EPYC), summing to 58 min.", "Together these used 146 vCPU-hours.", "These runs were for 6 cuts of its faces together."]}}